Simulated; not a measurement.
{"formula": "Ca2Pd4Al3", "space_group": "Cmce", "property": "Bader charges", "method": {"name": "r²SCAN, with Bader's analysis of the density", "program": "our DFT code", "known_error": "In our tests on over 100 crystals, our DFT code's and VASP's mean charges of an element differed by 0.01 e in the median, and by about 0.3 e at most, in perchlorates, where our DFT code's match a calculation with all the electrons."}, "notes": ["Sites are numbered by element in the order of the structure's list, and are given only where an element's atoms differ by 0.05 e or more.", "A Bader charge is not an oxidation state: in a salt it's usually smaller, and in an alloy it also counts how the atoms share the space.", "Our own script averages the atoms' charges, and gives any maximum of the density on a bond between two like atoms of a non-metal or metalloid to those atoms.", "Electrons between the atoms, as in an electride, count as an atom's unless the density has a maximum there."], "values": {"mean_charges_e": {"Ca": 1.38, "Pd": -1.76, "Al": 1.42}, "charges_of_unlike_sites_e": {"Pd1": -1.53, "Pd2": -1.98, "Al1": 1.35, "Al2": 1.46}, "mean_basin_volumes_Å3": {"Ca": 13.2, "Pd": 26.6, "Al": 9.8}}, "structure": {"cell": {"a": 5.67, "b": 15.255, "c": 7.496}, "sites": [["Ca", "8f", 0, 0.1059, 0.4123], ["Pd", "8e", 0.25, 0.4361, 0.25], ["Pd", "8f", 0, 0.1823, 0.019], ["Al", "4a", 0, 0, 0], ["Al", "8e", 0.25, 0.2711, 0.25]], "relaxed_in": "r²SCAN", "starting_structure": "a calculated one from the Alexandria database"}, "ground_state": {"method": "r²SCAN", "program": "our DFT code", "energy_above_hull_meV_per_atom": 10, "magnetic_order": "none"}, "run_times": {"this_property": ["Our DFT code, r²SCAN single point with Bader charges (18 atoms, 320 k-points): 16 s on 16 vCPUs (AMD EPYC)."]}}